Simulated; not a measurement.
{"material": "amorphous SiO₂/largely crystalline HfO₂ with an oxide layer of 50% Ta and 50% V", "family": "dipole layers between amorphous silica and largely crystalline hafnia", "design": {"dopant": "Ta", "codopant": "V", "share": 50}, "added_cations_1e14_per_cm2": {"Ta": 3.63, "V": 3.63}, "method": "Learned potentials made this structure. NEP89 quenched the two films, and PET-MAD relaxed them, and then, with every mass set to 25 u, melted the middle of the stack at 5000 K, held it at 3200 K for 4.5 ps, cooled it to 1400 K in 9 ps and then to 100 K, and relaxed it. r²SCAN at 500 eV (PAW, Γ point, dipole correction) then relaxed it for up to 12 steps, towards 0.12 eV/Å. Atoms tagged 0 stayed where the potentials put them, and those tagged 2 moved as one body. The undoped stacks' and crystalline oxides' values were calculated beforehand in the DFT code, with the same PAW files. A threshold shift is the vacuum step of a blank, which is the same stack with a layer of HfO₂, less this stack's.", "check_against_measurements": "This method missed its check: for six elements, differences between mean shifts were 0.32 V off, where 0.25 was allowed and predicting no change gives 0.44. That supports a large change's direction, and not its size. The other quantities are unchecked. No measured shift was compared for V.", "limits": "There is no silicon channel, gate metal or fixed charge, and the layer was put at the interface by hand. The potentials have no explicit long-range electrostatics. PET-MAD's energies favour large dipoles more than r²SCAN's do, so it probably exaggerates differences between layers. The slab's free faces can set its gap. The melt's height is fixed by an assumed volume for each oxide, which the added thickness mostly repeats.", "note": "This is one small glass. Its step scatters from glass to glass by 0.6 to 1.2 V, depending on the layer, so only the mean of many is a prediction. A state's shares are as the DFT code divides it among the atoms, and another division would give other shares.", "zero_of_the_shifts": "The blank only adds HfO₂ to HfO₂, which should shift nothing, yet its vacuum step lies 0.26 ± 0.05 V from that of the stack with no layer, for an unknown cause. So the zero of these shifts is unsure by about that much, and those from the blank were mostly more negative than the measured ones.", "threshold_shift_of_all_cells_V": {"mean": -0.324, "standard_error": 0.056, "cells": 124, "mean_from_the_stack_with_no_layer": -0.07}, "r2SCAN": {"vacuum_step_hafnia_less_silica_eV": 0.14, "slab_gap_eV": 1.164, "highest_filled_state_shares": {"O": 0.94, "Si": 0.0, "Hf": 0.06, "Ta": 0.0, "V": 0.0}, "lowest_empty_state_shares": {"O": 0.27, "Si": 0.01, "Hf": 0.02, "Ta": 0.01, "V": 0.7}, "threshold_shift_V": -1.147, "largest_force_left_eV_per_angstrom": 0.067, "dopants": {"Ta": {"effective_coordination_number": 5.05, "oxygen_bond_angstrom": 1.941, "share_of_its_oxygens_on_Si": 0.11, "share_of_its_oxygens_on_Hf": 0.68}, "V": {"effective_coordination_number": 3.83, "oxygen_bond_angstrom": 1.718, "share_of_its_oxygens_on_Si": 0.2, "share_of_its_oxygens_on_Hf": 0.47}}, "Si_O_Si_bridges": 44, "oxygens_on_one_Si": 8, "O_O_bonds": 0}, "structure_from_the_learned_potentials": {"cell_angstrom": [10.5, 10.5, 30.0], "elements": "O Si O Si O O O O O O Si O Si O O O O Si O Si O O O Si O O Si O O O O Si Si Si O O Si O Si O O O O O O O Si Si Si O Si O Si Si O Si O O O O Si O Si Si O O O O O O Si O O Hf O O Hf Hf Hf Hf O Hf O O Hf O Hf Hf Hf Hf O Hf O O O Hf O O Hf Hf O O O O O O O O O O O Hf Hf O O O O O Hf O Hf Hf O Hf Hf O O O Hf O O O O O O O Hf O O O O O O O O O O O Ta O O V O V O Ta O O O O O O O O O O O V V O Ta Ta", "tags": "0111001110100100101001000110011000001110001100011101000001111011111110112112122221121222211112211221122221221212112122212112111222211211111212111111111111111111111111111111", "positions_angstrom": [[3.092, 1.121, 7.696], [0.46, 8.589, 11.85], [5.464, 6.104, 9.63], [5.921, 9.118, 11.008], [2.183, 6.984, 5.904], [3.866, 6.94, 7.945], [1.774, 2.206, 9.696], [10.324, 8.039, 10.424], [2.904, 0.721, 11.63], [9.058, 6.115, 8.614], [2.881, 9.798, 10.829], [5.565, 9.463, 7.537], [1.804, 0.98, 8.661], [10.422, 5.565, 10.667], [3.583, 2.873, 5.882], [0.832, 9.074, 6.543], [7.236, 1.528, 10.389], [8.568, 6.41, 7.103], [2.022, 10.087, 9.48], [7.041, 9.083, 8.099], [3.903, 4.361, 8.179], [0.022, 7.727, 13.166], [1.005, 6.893, 8.216], [4.42, 4.039, 6.664], [9.868, 6.897, 6.214], [5.931, 7.745, 11.902], [7.093, 1.271, 12.012], [9.535, 0.22, 5.535], [8.294, 2.97, 8.164], [0.684, 2.137, 12.011], [4.392, 9.336, 10.528], [8.001, 0.454, 6.068], [0.483, 0.132, 6.27], [3.167, 1.306, 6.091], [6.786, 10.088, 5.33], [8.024, 4.979, 6.481], [3.443, 4.884, 11.731], [8.986, 3.417, 10.624], [9.208, 4.791, 11.437], [7.524, 7.674, 7.345], [7.779, 2.079, 5.889], [0.487, 0.898, 7.716], [6.917, 8.969, 9.719], [9.571, 4.41, 12.975], [7.997, 10.326, 7.597], [5.934, 3.531, 6.871], [3.774, 6.914, 6.301], [7.777, 2.892, 9.704], [2.129, 2.107, 11.277], [2.082, 8.649, 11.656], [7.532, 3.424, 6.813], [2.698, 5.579, 12.914], [3.947, 5.738, 9.052], [5.308, 9.598, 5.94], [4.627, 8.132, 5.589], [0.841, 7.464, 6.692], [4.285, 0.281, 5.523], [6.482, 3.844, 9.893], [6.372, 10.313, 12.024], [0.022, 10.116, 12.214], [10.184, 1.092, 12.769], [4.343, 5.45, 5.837], [10.376, 6.685, 9.461], [6.259, 5.206, 10.706], [3.118, 3.307, 11.666], [1.667, 7.13, 15.184], [5.124, 5.069, 11.934], [2.996, 5.601, 10.328], [6.359, 2.392, 12.986], [1.712, 0.873, 5.458], [0.299, 7.869, 14.789], [5.413, 9.569, 18.844], [3.789, 3.062, 22.664], [2.786, 5.578, 14.898], [5.515, 6.542, 19.058], [8.989, 8.309, 24.618], [1.459, 8.276, 19.331], [10.286, 3.058, 24.246], [2.375, 8.31, 23.145], [5.038, 3.058, 24.248], [6.51, 10.058, 22.856], [9.2, 7.654, 17.711], [1.278, 4.133, 14.718], [9.038, 6.557, 22.66], [9.047, 10.091, 20.562], [8.989, 1.311, 24.618], [10.286, 6.557, 24.246], [10.287, 10.057, 24.247], [7.623, 1.308, 23.142], [1.255, 4.934, 19.413], [7.96, 6.591, 18.971], [4.112, 3.085, 20.556], [5.219, 4.773, 20.765], [9.038, 10.057, 22.661], [3.74, 8.311, 24.621], [5.561, 0.938, 18.114], [0.57, 9.509, 15.07], [3.74, 4.815, 24.622], [2.374, 4.811, 23.146], [4.054, 6.483, 20.593], [5.971, 4.344, 16.521], [0.93, 4.808, 24.668], [3.74, 1.311, 24.621], [8.99, 4.81, 24.619], [1.261, 6.56, 22.857], [6.938, 8.234, 14.397], [9.04, 3.058, 22.66], [6.183, 8.307, 24.666], [2.588, 1.474, 20.943], [6.511, 3.058, 22.857], [10.479, 4.664, 20.818], [5.037, 10.057, 24.247], [1.595, 1.521, 19.134], [2.94, 3.22, 18.86], [6.182, 1.308, 24.669], [4.959, 1.216, 20.095], [1.26, 3.058, 22.859], [1.261, 10.06, 22.858], [7.624, 4.808, 23.143], [8.032, 1.358, 21.014], [2.373, 1.31, 23.146], [6.784, 4.88, 19.311], [7.633, 8.525, 21.028], [7.623, 8.309, 23.143], [4.015, 9.926, 20.56], [2.673, 4.748, 20.978], [2.564, 10.046, 19.101], [3.789, 10.059, 22.662], [5.037, 6.557, 24.246], [6.51, 6.558, 22.856], [3.789, 6.561, 22.662], [7.782, 4.407, 20.906], [0.234, 6.643, 18.552], [0.932, 8.308, 24.67], [5.964, 10.3, 16.31], [5.458, 3.291, 18.737], [9.315, 3.076, 20.459], [7.037, 7.95, 17.11], [10.391, 1.1, 20.068], [0.932, 1.308, 24.67], [2.646, 6.578, 19.178], [6.182, 4.807, 24.668], [2.668, 8.31, 21.028], [1.464, 0.818, 17.036], [0.221, 9.208, 17.71], [0.421, 3.178, 18.854], [7.265, 2.335, 15.63], [4.543, 6.709, 14.511], [6.066, 6.841, 13.574], [9.341, 3.854, 15.701], [0.034, 8.773, 20.49], [0.158, 10.456, 16.49], [8.342, 3.662, 18.444], [7.134, 9.178, 15.942], [6.881, 5.162, 14.029], [4.298, 3.65, 17.135], [4.297, 3.671, 14.847], [8.605, 1.231, 12.551], [3.002, 4.961, 16.823], [7.454, 1.36, 18.051], [9.624, 7.324, 15.752], [8.661, 9.849, 16.088], [9.665, 1.528, 16.952], [8.276, 9.236, 18.817], [5.17, 8.233, 20.835], [10.369, 1.684, 14.304], [7.72, 5.602, 11.371], [10.267, 3.527, 14.395], [8.317, 2.485, 17.096], [4.22, 1.793, 16.894], [6.66, 8.134, 19.429], [6.15, 3.519, 14.618]]}, "structure_after_r2SCAN": {"cell_angstrom": [10.5, 10.5, 30.0], "elements": "O Si O Si O O O O O O Si O Si O O O O Si O Si O O O Si O O Si O O O O Si Si Si O O Si O Si O O O O O O O Si Si Si O Si O Si Si O Si O O O O Si O Si Si O O O O O O Si O O Hf O O Hf Hf Hf Hf O Hf O O Hf O Hf Hf Hf Hf O Hf O O O Hf O O Hf Hf O O O O O O O O O O O Hf Hf O O O O O Hf O Hf Hf O Hf Hf O O O Hf O O O O O O O Hf O O O O O O O O O O O Ta O O V O V O Ta O O O O O O O O O O O V V O Ta Ta", "tags": "0111001110100100101001000110011000001110001100011101000001111011111110112112122221121222211112211221122221221212112122212112111222211211111212111111111111111111111111111111", "positions_angstrom": [[3.092, 1.121, 7.696], [0.558, 8.499, 11.796], [5.491, 6.048, 9.58], [5.928, 9.035, 10.974], [2.183, 6.984, 5.904], [3.866, 6.94, 7.945], [1.797, 2.211, 9.679], [10.357, 7.999, 10.389], [2.95, 0.692, 11.584], [9.058, 6.115, 8.614], [2.926, 9.775, 10.775], [5.565, 9.463, 7.537], [1.804, 0.98, 8.661], [10.439, 5.507, 10.628], [3.583, 2.873, 5.882], [0.832, 9.074, 6.543], [7.281, 1.43, 10.311], [8.568, 6.41, 7.103], [2.026, 10.078, 9.454], [7.041, 9.083, 8.099], [3.903, 4.361, 8.179], [0.192, 7.539, 13.05], [1.005, 6.893, 8.216], [4.42, 4.039, 6.664], [9.868, 6.897, 6.214], [5.869, 7.65, 11.823], [7.155, 1.148, 11.931], [9.535, 0.22, 5.535], [8.294, 2.97, 8.164], [0.718, 2.067, 11.963], [4.434, 9.34, 10.438], [8.001, 0.454, 6.068], [0.483, 0.132, 6.27], [3.167, 1.306, 6.091], [6.786, 10.088, 5.33], [8.024, 4.979, 6.481], [3.479, 4.856, 11.712], [8.99, 3.362, 10.623], [9.241, 4.734, 11.427], [7.524, 7.674, 7.345], [7.779, 2.079, 5.889], [0.487, 0.898, 7.716], [6.947, 8.91, 9.702], [9.64, 4.342, 12.943], [7.997, 10.326, 7.597], [5.934, 3.531, 6.871], [3.774, 6.914, 6.301], [7.792, 2.83, 9.697], [2.169, 2.078, 11.254], [2.172, 8.583, 11.569], [7.532, 3.424, 6.813], [2.791, 5.555, 12.916], [3.947, 5.738, 9.052], [5.308, 9.598, 5.94], [4.627, 8.132, 5.589], [0.841, 7.464, 6.692], [4.285, 0.281, 5.523], [6.492, 3.772, 9.892], [6.416, 10.208, 11.988], [0.117, 10.011, 12.186], [10.242, 0.984, 12.706], [4.343, 5.45, 5.837], [10.384, 6.649, 9.449], [6.29, 5.158, 10.657], [3.151, 3.284, 11.637], [1.81, 6.939, 15.156], [5.166, 5.027, 11.892], [3.012, 5.601, 10.33], [6.424, 2.284, 12.856], [1.712, 0.873, 5.458], [0.461, 7.664, 14.67], [5.627, 9.217, 18.61], [4.043, 2.687, 22.437], [2.953, 5.41, 14.895], [5.734, 6.199, 18.846], [9.243, 7.934, 24.392], [1.715, 7.933, 19.083], [10.54, 2.682, 24.02], [2.628, 7.935, 22.919], [5.292, 2.683, 24.021], [6.763, 9.683, 22.63], [9.425, 7.32, 17.562], [1.438, 3.975, 14.571], [9.292, 6.182, 22.434], [9.27, 9.734, 20.349], [9.243, 0.936, 24.392], [10.54, 6.182, 24.02], [10.541, 9.682, 24.021], [7.877, 0.933, 22.916], [1.48, 4.587, 19.185], [8.178, 6.237, 18.751], [4.356, 2.726, 20.36], [5.457, 4.42, 20.55], [9.292, 9.682, 22.434], [3.994, 7.936, 24.395], [5.73, 0.588, 17.884], [0.753, 9.301, 14.883], [3.993, 4.439, 24.396], [2.627, 4.436, 22.92], [4.286, 6.128, 20.382], [6.146, 4.072, 16.423], [1.184, 4.433, 24.442], [3.993, 0.936, 24.394], [9.243, 4.434, 24.392], [1.515, 6.185, 22.631], [7.184, 7.994, 14.166], [9.294, 2.683, 22.433], [6.436, 7.932, 24.44], [2.842, 1.087, 20.726], [6.765, 2.682, 22.631], [10.703, 4.342, 20.582], [5.291, 9.682, 24.021], [1.815, 1.148, 18.946], [3.179, 2.819, 18.644], [6.436, 0.932, 24.442], [5.199, 0.854, 19.873], [1.514, 2.683, 22.632], [1.514, 9.685, 22.632], [7.878, 4.433, 22.916], [8.258, 0.996, 20.771], [2.627, 0.934, 22.92], [7.002, 4.529, 19.106], [7.868, 8.158, 20.797], [7.877, 7.933, 22.917], [4.242, 9.574, 20.345], [2.917, 4.372, 20.736], [2.808, 9.704, 18.846], [4.043, 9.684, 22.436], [5.291, 6.182, 24.02], [6.764, 6.182, 22.629], [4.043, 6.186, 22.436], [8.019, 4.046, 20.678], [0.484, 6.294, 18.29], [1.185, 7.933, 24.444], [6.156, 9.984, 16.071], [5.665, 2.925, 18.538], [9.564, 2.725, 20.262], [7.254, 7.667, 16.9], [10.636, 0.734, 19.893], [1.185, 0.932, 24.444], [2.888, 6.235, 18.966], [6.436, 4.432, 24.442], [2.898, 7.966, 20.788], [1.667, 0.528, 16.842], [0.434, 8.903, 17.495], [0.654, 2.817, 18.662], [7.512, 2.158, 15.394], [4.713, 6.557, 14.524], [6.151, 6.658, 13.451], [9.557, 3.725, 15.67], [0.247, 8.4, 20.187], [0.336, 10.183, 16.332], [8.55, 3.31, 18.252], [7.369, 8.896, 15.738], [6.993, 4.993, 13.925], [4.437, 3.315, 16.993], [4.423, 3.5, 14.763], [8.67, 1.089, 12.45], [3.106, 4.636, 16.76], [7.615, 1.013, 17.79], [9.758, 7.1, 15.573], [8.863, 9.642, 15.892], [9.886, 1.271, 16.807], [8.49, 8.905, 18.598], [5.4, 7.89, 20.624], [10.43, 1.57, 14.228], [7.746, 5.563, 11.338], [10.397, 3.408, 14.318], [8.497, 2.172, 16.903], [4.427, 1.488, 16.633], [6.867, 7.795, 19.213], [6.287, 3.362, 14.525]]}, "run_times": ["melt and quench of 2 cells with the learned potential PET-MAD, 64 runs (172 atoms): 1,992 to 7,139 s each on 4 vCPUs (AMD EPYC, Intel Xeon).", "r²SCAN relaxation, 128 runs (172 atoms): 123 to 1,000 s each on 16 vCPUs (AMD EPYC, Intel Xeon).", "HSE06 single point, 4 runs (172 atoms): 624 to 1,039 s each on 16 vCPUs (AMD EPYC, Intel Xeon)."]}